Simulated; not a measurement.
{"layers_of": "dmbd", "formula": "C6H10", "series": "Only the coverage changes.", "abbreviations": {"dmbd": "2,3-dimethylbutadiene, C6H10"}, "face": "CsCl-type RuSi(110)", "about": "Part of a network of reactions for the thermal atomic layer deposition of RuSi on itself. The slab was cut from the crystal at rev-vdW-DF2's lattice (a = 2.931 Å), and is 6.3 Å thick, with its lowest 50% of atoms held and Ru and Si outermost. In rev-vdW-DF2 it had the lowest surface energy of 8 endings of 5 low-index faces that aren't polar, each in its smallest cell, at chemical potentials midway between those of the film's equilibria with its two neighbouring solids. In rev-vdW-DF2's tests of this slab with Cl, CO and an adatom, a finer k-mesh than the energies' moved an energy of adsorption by up to 0.03 eV (1.5%), a wider cell (where the site was the same) by 0.02 eV (1.1%), and more held layers by 0.04 eV (2.2%), where the percentages are of those energies' mean size. The film is taken to be this form of the crystal, though it may grow in another, or be amorphous.", "method": "Plane-wave PAW DFT in our DFT code. rev-vdW-DF2 made the structures and vibrations, from starts that learned potentials proposed, and r²SCAN+rVV10, optB88-vdW and RPBE are single points on those structures. optB88-vdW is close kin to rev-vdW-DF2, so their agreement shows little. RPBE has no dispersion, so it binds large fragments too weakly, to the slab and to each other. A star marks what is adsorbed. Energies are electronic, with no zero-point energy unless they say so. PET-MAD ran with D3 dispersion. The slab is Ru56Si56, with its lowest 56 atoms held, in a cell of 1.70 nm² by 25 Å, with a dipole correction. Its k-mesh is 2×2 shifted for structures and 3×3 for energies, which are extrapolated from a Gaussian smearing of 0.2 eV. Each energy had a search for lower electronic states. rev-vdW-DF2's also tested for a magnet, and the other methods have spin only where it found one. Each layer is the lowest that was found with every copy whole and touching the slab, and with no atom of the slab over about 1.8 Å from its site. It has to repeat with the cell, so an order that doesn't fit is missed. Copies may not come within bonding distance, of about 1.25 single bonds, except by metal, Si or B atoms, or as bare P. Nothing here tests a layer against breaking up, or against a compound of the film. The cell holds only a few copies, and some counts can't pack evenly in it. So where the binding jumps, and by how much, depends on the cell as well as on the ligand. ", "known_errors": ["Against 9 binding energies of H, O and small molecules on Ru, Rh and Ir, derived from measurements, the mean absolute error was 0.33 eV (29% of the mean size) in rev-vdW-DF2, 0.49 (43%) in r²SCAN+rVV10, 0.33 (29%) in optB88-vdW and 0.29 (25%) in RPBE. In rev-vdW-DF2, all of them were too strong. RPBE's error is mostly that of NH₃ and two alkanes, which it binds too weakly or not at all. In rev-vdW-DF2, 7 differences between them of over 0.2 eV (0.61 on average) were 25% off, and 100% had the right sign. So rev-vdW-DF2 missed our pass mark (0.2 eV and 25%, with differences under 50% off and 85% right in sign). Trends between faces are barely tested. No measured case had a halogen, a precursor or a large ligand, or was on Mo or a compound.", "Against the 7 densest layers seen in vacuum on Ru and Rh, the mean absolute error was 0.10 of a layer (17% of the mean size) in rev-vdW-DF2, 0.14 (23%) in r²SCAN+rVV10, 0.10 (17%) in optB88-vdW and 0.08 (14%) in RPBE. Ours end where one more molecule binds by under 30 kT, partly at assumed temperatures, and Cl's and Br's were 56% and 31% too dense in rev-vdW-DF2, though slow sticking may limit the measured ones. Against 2 measured falls of binding with coverage on Ru, the mean absolute error was 0.18 eV (41% of the mean size) in rev-vdW-DF2, 0.15 (34%) in r²SCAN+rVV10, 0.18 (40%) in optB88-vdW and 0.07 (16%) in RPBE. So rev-vdW-DF2 met our pass mark (20% in the layers, and 0.2 eV and 50% in the falls). No measured case was of a large ligand, or on Mo or a compound.", "For 42 random fragments and faces, a search twice as long from another seed differed by 0.010 eV a copy on average over 216 counts (4% of their mean change with coverage), and 0.24 at worst, where no atom of the slab had moved by over 0.8 Å. Where one had, it was 0.037 eV a copy on average over 69 counts (11% of their mean change with coverage), and 0.23 at worst.", "In 54 random cases with no spin in the narrower cells, VASP's r²SCAN+rVV10 gave the changes in a copy's mean energy with coverage within 0.011 eV of this program's on average (2.4% of their mean size), and 0.05 eV at worst."], "search": "At each count the learned potential PET-MAD began 80 to 112 relaxations, of ordered and random arrangements and of changes to the lowest. Another learned potential also ranked the lowest, with short anneals. DFT relaxed up to 4 of each count, and a lower one may exist.", "reaction": "dmbd(g) → dmbd*", "how_to_read": "A further copy's energy is the mean for those added since the row before. Structures have z from the clean slab's highest atom, and leave out H. Distances between copies leave out H.", "clean_face_in_rev-vdW-DF2": {"sides_Å": [[14.36, 0.0], [-4.79, 11.84]], "repeats_of_its_smallest_cell": 14, "work_function_eV": 5.13, "highest_atoms_Å": "Si 8.38 8.46 -2.10; Si 10.77 5.08 -2.10; Si 13.16 1.69 -2.10; Si 5.98 6.77 -2.10; Si 8.38 3.39 -2.10; Si 10.77 0.00 -2.10; Si 1.20 8.46 -2.10; Si 3.59 5.08 -2.10; Si 5.98 1.69 -2.10; Si 3.59 10.15 -2.10; Si -1.20 6.77 -2.10; Si 1.20 3.39 -2.10; Si 3.59 0.00 -2.10; Si -3.59 10.15 -2.10; Ru 5.98 9.30 -2.20; Ru 8.37 5.92 -2.20; Ru 10.77 2.54 -2.20; Ru 3.59 7.61 -2.20; Ru 5.98 4.23 -2.20; Ru 8.38 0.85 -2.20; Ru -1.20 9.31 -2.20; Ru 1.20 5.92 -2.20; Ru 3.59 2.54 -2.20; Ru 1.20 11.00 -2.20; Ru 10.77 7.61 -2.20; Ru -1.20 4.23 -2.20; Ru 1.19 0.84 -2.20; Ru 8.37 11.00 -2.20; Si 7.18 10.15 0.00; Si 9.57 6.77 0.00; Si 11.97 3.39 0.00; Si 4.79 8.46 0.00; Si 7.18 5.08 0.00; Si 9.57 1.69 0.00; Si 0.00 10.15 0.00; Si 2.39 6.77 0.00; Si 4.79 3.38 0.00; Si 7.18 0.00 0.00; Si -2.39 8.46 0.00; Si 0.00 5.08 0.00; Si 2.39 1.69 0.00; Si 0.00 0.00 0.00; Ru 7.18 7.62 -0.16; Ru 9.57 4.23 -0.16; Ru 11.97 0.85 -0.16; Ru 4.79 5.92 -0.16; Ru 7.18 2.54 -0.16; Ru 4.79 11.00 -0.16; Ru 0.00 7.62 -0.16; Ru 2.40 4.23 -0.17; Ru 4.79 0.85 -0.16; Ru 2.40 9.31 -0.16; Ru -2.39 5.92 -0.16; Ru 0.00 2.54 -0.17; Ru -2.39 11.00 -0.16; Ru 9.57 9.31 -0.16"}, "layers": [{"copies": 1, "per_nm²": 0.6, "each_further_copy_eV": {"rev-vdW-DF2": -1.52, "r²SCAN+rVV10": -1.61, "optB88-vdW": -1.42, "RPBE": 0.1, "range": "1.71 eV, 147% of their mean size (0.19 eV without RPBE)", "signs": "differ, but only by RPBE's"}, "in_rev-vdW-DF2": {"copies_by_their_bonds": {"C to 1 Ru (×4)": 1}, "bonds_to_the_slab_Å": {"C–Ru": "2.25 to 2.39"}, "mean_bader_charge_e": -0.19, "work_function_eV": 4.53, "largest_move_of_a_slab_atom_Å": 0.22, "structure_Å": "C 6.77 3.05 2.20; C 8.07 2.50 2.27; C 8.21 1.14 2.93; C 9.30 3.37 2.27; C 9.21 4.78 2.20; C 10.54 2.80 2.93"}}, {"copies": 2, "per_nm²": 1.2, "each_further_copy_eV": {"rev-vdW-DF2": -1.38, "r²SCAN+rVV10": -1.46, "optB88-vdW": -1.31, "RPBE": 0.38, "range": "1.84 eV, 162% of their mean size (0.15 eV without RPBE)", "signs": "differ, but only by RPBE's"}, "mean_of_all_copies_eV": {"rev-vdW-DF2": -1.45, "r²SCAN+rVV10": -1.54, "optB88-vdW": -1.36, "RPBE": 0.24}, "in_rev-vdW-DF2": {"copies_by_their_bonds": {"C to 1 Ru (×4)": 2}, "bonds_to_the_slab_Å": {"C–Ru": "2.24 to 2.39"}, "to_the_nearest_other_copy_Å": "3.51", "mean_bader_charge_e": -0.24, "work_function_eV": 4.12, "largest_move_of_a_slab_atom_Å": 0.24, "structure_Å": "C -0.40 8.10 2.21; C 0.91 7.59 2.27; C 1.08 6.23 2.93; C 2.11 8.49 2.28; C 1.99 9.90 2.19; C 3.35 7.95 2.97; C 6.77 8.10 2.21; C 8.09 7.59 2.27; C 8.26 6.23 2.93; C 9.29 8.49 2.28; C 9.17 9.90 2.19; C 10.53 7.95 2.97"}}, {"copies": 3, "per_nm²": 1.8, "each_further_copy_eV": {"rev-vdW-DF2": -0.94, "r²SCAN+rVV10": -1.04, "optB88-vdW": -0.83, "RPBE": 0.79, "range": "1.83 eV, 203% of their mean size (0.21 eV without RPBE)", "signs": "differ, but only by RPBE's"}, "mean_of_all_copies_eV": {"rev-vdW-DF2": -1.28, "r²SCAN+rVV10": -1.37, "optB88-vdW": -1.19, "RPBE": 0.42}, "in_rev-vdW-DF2": {"copies_by_their_bonds": {"C to 1 Ru (×4)": 3}, "bonds_to_the_slab_Å": {"C–Ru": "2.23 to 2.51"}, "to_the_nearest_other_copy_Å": "3.34 to 3.62", "mean_bader_charge_e": -0.28, "work_function_eV": 3.7, "largest_move_of_a_slab_atom_Å": 0.25, "structure_Å": "C -2.63 6.28 2.23; C -1.33 5.74 2.25; C -1.16 4.37 2.88; C -0.12 6.64 2.25; C -0.25 8.05 2.23; C 1.13 6.08 2.89; C 4.37 1.44 2.20; C 5.67 0.87 2.28; C 5.79 -0.47 2.96; C 6.91 1.72 2.27; C 6.85 3.14 2.19; C 8.14 1.13 2.95; C 9.76 8.97 2.25; C 8.43 9.45 2.28; C 8.20 10.81 2.88; C 7.27 8.50 2.26; C 7.46 7.09 2.21; C 5.99 8.99 2.92"}}, {"copies": 4, "per_nm²": 2.4, "each_further_copy_eV": {"rev-vdW-DF2": -0.62, "r²SCAN+rVV10": -0.59, "optB88-vdW": -0.77, "RPBE": 1.37, "range": "2.14 eV, 256% of their mean size (0.18 eV without RPBE)", "signs": "differ, but only by RPBE's"}, "mean_of_all_copies_eV": {"rev-vdW-DF2": -1.11, "r²SCAN+rVV10": -1.18, "optB88-vdW": -1.08, "RPBE": 0.66}, "in_rev-vdW-DF2": {"copies_by_their_bonds": {"C to 1 Ru (×2)": 2, "C to 1 Ru (×4)": 2}, "bonds_to_the_slab_Å": {"C–Ru": "2.23 to 2.38"}, "to_the_nearest_other_copy_Å": "3.55", "mean_bader_charge_e": -0.4, "work_function_eV": 3.72, "largest_move_of_a_slab_atom_Å": 0.34, "structure_Å": "C 11.96 6.32 2.15; C 10.66 6.80 2.65; C 10.64 8.16 3.27; C 9.56 5.95 2.65; C 9.70 4.55 2.20; C 8.24 6.34 3.27; C 4.78 6.32 2.15; C 3.48 6.80 2.65; C 3.46 8.16 3.27; C 2.38 5.95 2.65; C 2.52 4.55 2.20; C 1.06 6.34 3.27; C 4.22 1.15 2.17; C 5.56 0.68 2.23; C 5.78 -0.67 2.87; C 6.72 1.63 2.27; C 6.49 3.03 2.16; C 7.95 1.16 3.00; C 11.40 1.15 2.17; C 12.74 0.68 2.23; C 12.96 -0.67 2.87; C 13.90 1.64 2.27; C 13.67 3.03 2.16; C 15.13 1.16 3.00"}}, {"copies": 5, "per_nm²": 2.9, "each_further_copy_eV": {"rev-vdW-DF2": 0.94, "r²SCAN+rVV10": 0.75, "optB88-vdW": 0.76, "RPBE": 2.48, "range": "1.73 eV, 140% of their mean size (0.19 eV without RPBE)", "signs": "agree"}, "mean_of_all_copies_eV": {"rev-vdW-DF2": -0.7, "r²SCAN+rVV10": -0.79, "optB88-vdW": -0.71, "RPBE": 1.02}, "in_rev-vdW-DF2": {"copies_by_their_bonds": {"C to 1 Ru; C to 1 Si": 2, "C to 1 Ru (×4)": 1, "C to 1 Ru (×3)": 1, "C to 1 Ru (×2)": 1}, "bonds_to_the_slab_Å": {"C–Ru": "2.22 to 2.37", "C–Si": "1.96 to 1.98"}, "to_the_nearest_other_copy_Å": "3.07 to 3.47", "mean_bader_charge_e": -0.53, "work_function_eV": 3.71, "largest_move_of_a_slab_atom_Å": 0.7, "structure_Å": "C 4.82 2.49 1.81; C 5.69 3.16 2.82; C 6.63 2.30 3.61; C 5.44 4.49 3.03; C 4.52 5.25 2.16; C 5.88 5.23 4.27; C 12.29 5.36 2.22; C 11.01 5.98 2.23; C 10.83 7.33 2.89; C 9.77 5.14 2.18; C 9.85 3.73 2.14; C 8.54 5.72 2.81; C 7.29 9.81 2.60; C 7.72 10.94 3.47; C 8.71 10.63 4.56; C 7.15 12.16 3.26; C 6.19 12.36 2.15; C 7.33 13.33 4.19; C -0.18 8.33 2.23; C 1.17 7.96 2.39; C 1.48 6.66 3.06; C 2.28 8.94 2.29; C 1.98 10.31 2.03; C 3.53 8.70 3.10; C 1.73 -0.59 2.17; C 2.17 0.59 2.92; C 3.39 0.34 3.78; C 1.49 1.79 2.91; C 0.23 1.98 2.18; C 1.92 3.00 3.70"}}, {"copies": 7, "per_nm²": 4.1, "each_further_copy_eV": {"rev-vdW-DF2": 1.45, "r²SCAN+rVV10": 1.44, "optB88-vdW": 1.33, "RPBE": 3.73, "range": "2.40 eV, 121% of their mean size (0.12 eV without RPBE)", "signs": "agree"}, "mean_of_all_copies_eV": {"rev-vdW-DF2": -0.09, "r²SCAN+rVV10": -0.15, "optB88-vdW": -0.13, "RPBE": 1.8}, "in_rev-vdW-DF2": {"copies_by_their_bonds": {"C to 1 Ru (×2)": 7}, "bonds_to_the_slab_Å": {"C–Ru": "2.23 to 2.34"}, "to_the_nearest_other_copy_Å": "3.03 to 3.19", "mean_bader_charge_e": -0.37, "work_function_eV": 3.93, "largest_move_of_a_slab_atom_Å": 0.17, "structure_Å": "C 14.53 6.79 2.17; C 13.59 7.42 3.10; C 14.10 8.19 4.29; C 12.24 7.13 3.06; C 11.70 6.15 2.15; C 11.34 7.69 4.13; C 9.35 9.59 2.19; C 8.31 9.34 3.16; C 8.21 10.27 4.34; C 7.53 8.20 3.15; C 7.76 7.14 2.17; C 6.60 7.97 4.31; C 5.03 10.20 2.08; C 4.01 10.82 2.93; C 4.42 12.02 3.72; C 2.78 10.24 3.08; C 2.33 9.18 2.18; C 1.95 10.60 4.28; C 5.18 0.18 2.11; C 4.14 0.49 3.09; C 4.46 1.44 4.23; C 2.96 -0.21 3.06; C 2.83 -1.34 2.14; C 1.83 0.09 3.99; C 14.43 2.90 2.17; C 13.32 2.94 3.12; C 13.30 4.04 4.15; C 12.42 1.91 3.23; C 12.40 0.79 2.27; C 11.62 1.84 4.51; C 9.81 3.58 2.18; C 8.85 4.12 3.15; C 9.34 4.95 4.31; C 7.53 3.72 3.14; C 7.04 2.72 2.20; C 6.61 4.14 4.26; C 4.71 6.10 2.16; C 3.64 5.85 3.12; C 3.47 6.81 4.27; C 2.93 4.68 3.13; C 3.14 3.64 2.10; C 2.14 4.33 4.37"}}], "denser_layers": "With 8 copies PET-MAD's relaxations left no such layer: two copies came within bonding distance (29 starts); a copy rose out of contact with the slab (2 starts); a copy broke up (1 start). DFT didn't try that count. Beyond 4 in the cell further copies are unbound against dmbd(g) in every method, so those rows are forced packings. A real layer may saturate well before that.", "whether_the_methods_agree_on_further_copies": {"margin_eV": 0.05, "on_each_member's_sign": {"agree": 2, "disagree": 4}, "on_each_pair's_order": {"agree": 15, "disagree": 0}}, "run_times": ["a search for a fragment's layers with the learned potential PET-MAD (256 atoms): 8,240 s on 16 vCPUs (AMD EPYC).", "anneals by molecular dynamics, and relaxations with a learned potential, and not DFT, 6 runs (128 to 224 atoms): 32 to 91 s each on one shared H100.", "relaxations with a learned potential, and not DFT, 6 runs (128 to 224 atoms): 1 to 7 s each on one shared H100.", "rev-vdW-DF2 relaxation of a slab in our DFT code, 24 runs (112 to 224 atoms): 51 to 1,288 s each on 16 vCPUs (AMD EPYC).", "rev-vdW-DF2 single point on a slab in our DFT code, with a search for lower electronic states, 7 runs (112 to 192 atoms): 32 to 637 s each on 16 vCPUs (AMD EPYC).", "r²SCAN+rVV10 single point on a slab in our DFT code, with a search for lower electronic states, 6 runs (112 to 192 atoms): 232 to 507 s each on 16 vCPUs (AMD EPYC, Intel Xeon).", "optB88-vdW single point on a slab in our DFT code, with a search for lower electronic states, 6 runs (112 to 192 atoms): 64 to 186 s each on 16 vCPUs (AMD EPYC, Intel Xeon).", "RPBE single point on a slab in our DFT code, with a search for lower electronic states, 6 runs (112 to 192 atoms): 51 to 125 s each on 16 vCPUs (AMD EPYC).", "rev-vdW-DF2 single point on a slab in our DFT code, with a search for lower electronic states (224 atoms): 426 s on 32 vCPUs (Intel Xeon).", "r²SCAN+rVV10 single point on a slab in our DFT code, with a search for lower electronic states (224 atoms): 370 s on 32 vCPUs (Intel Xeon).", "optB88-vdW single point on a slab in our DFT code, with a search for lower electronic states (224 atoms): 119 s on 32 vCPUs (Intel Xeon).", "RPBE single point on a slab in our DFT code, with a search for lower electronic states (224 atoms): 83 s on 32 vCPUs (Intel Xeon)."]}